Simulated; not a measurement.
{"formula": "TlPb2IrO8", "space_group": "Cmmm", "property": "band gap", "method": {"name": "HSE06, without phonons or spin–orbit coupling", "program": "dft", "known_error": "In our one test on a magnet of a 4d or 5d metal HSE06's gap was about 2 eV wider than the measured one, and in 44 magnetic insulators of 3d metals it missed by 0.7 eV on average."}, "notes": ["Whether the gap is direct is judged in the zone of the magnetic cell, which is twice as large as the crystal's primitive cell and folds its bands.", "Spin–orbit coupling, which is left out, may narrow or close this gap.", "In our tests on 186 insulators with lead, it took 0.3 eV off the gap in the median, and up to 1.4.", "HSE06 with spin–orbit coupling isn't set up here for magnets.", "An atomic sphere holds only a third to three quarters of a 4d or 5d ion's spin.", "The remaining notes are on the crystal's structure and ground state.", "Without a U, r²SCAN can turn an insulating oxide or halide with moments into a metal.", "The magnetic orders were compared without spin–orbit coupling, which is strong on Ir, and can change which is lowest.", "r²SCAN can give a metal moments that are too large, or that the real one lacks, and can choose the wrong order."], "caution": "Some of these results are doubtful; see the notes after them.", "structure": {"cell": {"a": 6.853, "b": 6.831, "c": 6.849}, "sites": [["Tl", "2a", 0, 0, 0], ["Pb", "4l", 0, 0.5, 0.2547], ["Ir", "2d", 0, 0, 0.5], ["O", "4g", 0.3114, 0, 0], ["O", "4h", 0.2837, 0, 0.5], ["O", "8n", 0, 0.1847, 0.2819]], "relaxed_in": "r²SCAN", "starting_structure": "a calculated one from the Alexandria database"}, "values": {"band_gap_eV": 0.22, "gap_type": "indirect", "least_direct_gap_eV": 0.8, "band_gap_with_spin_orbit_eV": null, "sizes_of_the_largest_moments_within_atomic_spheres_μB": {"Ir": 0.89, "O": 0.11}}, "ground_state": {"method": "r²SCAN", "program": "dft", "energy_above_hull_meV_per_atom": 59, "band_gap_eV": 0.0, "band_gap_with_spin_orbit_eV": 0.0, "magnetic_order": "antiferromagnetic"}, "notes_on_the_results": {"notes": ["HSE06 can hold up moments and open a false gap in a compound of a 4d or 5d metal that is really a metal, as many ruthenates and molybdates are."]}, "run_times": {"this_property": ["HSE06 single point with band energies, 2 runs (24 atoms, 48 k-points, spin-polarised): 1.7 min (bands at 5 k-points) and 4.3 min (bands at 4 k-points) on 16 vCPUs (Intel Xeon).", "HSE06 single point with band energies (24 atoms, 48 k-points, bands at 5 k-points, spin-polarised): 38 s on 32 vCPUs (AMD EPYC).", "PBEsol+U single point, 6 runs (24 atoms, 16 k-points, spin-polarised): 5 to 7 s each on 4 vCPUs (AMD EPYC), summing to 37 s.", "PBEsol+U search for the lowest filling of the orbitals (24 atoms, 16 k-points, spin-polarised, light settings): 13 s on 4 vCPUs (AMD EPYC).", "Together these used 2.0 vCPU-hours."]}}